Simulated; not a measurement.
{"formula": "CsCe2Br7", "space_group": "Pnma", "property": "band gap", "method": {"name": "HSE06, without phonons or spin–orbit coupling", "program": "dft", "known_error": "We have no test on such magnets, and in our tests on 44 magnetic insulators of 3d metals HSE06 missed the measured gap by 0.7 eV on average."}, "notes": ["The remaining notes are on the crystal's structure and ground state.", "r²SCAN+U can choose the wrong magnetic order, or give one to a crystal that really has none."], "caution": "The crystal's structure or ground state is in some doubt; see the notes after the results.", "values": {"band_gap_eV": 4.34, "gap_type": "direct", "valence_top_at": "Γ", "conduction_bottom_at": "Γ", "least_direct_gap_eV": 4.34, "sizes_of_the_largest_moments_within_atomic_spheres_μB": {"Ce": 0.99}}, "structure": {"cell": {"a": 14.091, "b": 7.636, "c": 13.926}, "sites": [["Cs", "4c", 0.0494, 0.25, 0.192], ["Ce", "4c", 0.2372, 0.25, 0.5381], ["Ce", "4c", 0.251, 0.25, 0.8397], ["Br", "4c", 0.3988, 0.25, 0.6849], ["Br", "8d", 0.1152, 0.0099, 0.4195], ["Br", "8d", 0.1275, 0.01, 0.9579], ["Br", "8d", 0.1742, 0.0035, 0.691]], "relaxed_in": "r²SCAN+U (U = 1 eV on Ce)", "starting_structure": "a measured one from the Crystallography Open Database"}, "ground_state": {"method": "r²SCAN+U", "program": "dft", "energy_above_hull_meV_per_atom": 0, "band_gap_eV": 1.91, "magnetic_order": "ferromagnetic", "kind_of_order_is_decided_in_this_method": false}, "notes_on_the_results": {"notes": ["Both edges belong to the majority spin.", "The remaining notes are on the crystal's structure and ground state.", "The magnetic order is undecided, since the lowest states are too close to rank with confidence."]}, "run_times": {"this_property": ["HSE06 single point with band energies (40 atoms, 4 k-points, bands at 6 k-points, spin-polarised): 84 min on 32 vCPUs (AMD EPYC)."]}}